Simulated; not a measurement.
{"formula": "CuHg2InS4", "space_group": "Pmn2_1", "property": "doping limits", "method": {"name": "r²SCAN supercells of the charged native defects, at one k-point, corrected for their size, and set against HSE06's band edges", "program": "VASP 6.6.1, with our DFT code for the band edges and the permittivity, and pydefect 0.10.1 for the correction", "known_error": "Where two crystals' limits differed by 0.75 eV or more, the one with the lower value had reached the higher measured carrier density in 26 of 26 p-type pairs, mostly against three oxides, and 36 of 47 n-type ones, and in wide gaps the limits can be too hopeful by 0.7 eV or more."}, "notes": ["A limit is the Fermi level at which the first of these native defects costs nothing, and says nothing of whether a dopant dissolves or is shallow.", "The remaining notes are on the crystal's structure and ground state.", "r²SCAN puts Cu's and Ag's filled d levels too high, so such a compound's gap is typically 0.6 to 1.1 eV too narrow, and can close."], "structure": {"cell": {"a": 8.022, "b": 7.059, "c": 6.648}, "sites": [["Cu", "2a", 0, 0.1621, 0], ["Hg", "4b", 0.2488, 0.3318, 0.4942], ["In", "2a", 0, 0.8377, 0.4979], ["S", "2a", 0, 0.1577, 0.6538], ["S", "2a", 0, 0.8601, 0.1239], ["S", "4b", 0.2359, 0.3202, 0.1069]], "relaxed_in": "r²SCAN", "starting_structure": "a calculated one from the Alexandria database"}, "values": {"host_band_gap_eV": 0.72, "p_type_limit_above_valence_band_eV": 0.46, "n_type_limit_below_conduction_band_eV": -0.23, "growth_for_these_limits": "the best for each doping"}, "ground_state": {"method": "r²SCAN", "program": "our DFT code", "energy_above_hull_meV_per_atom": 15, "magnetic_order": "none"}, "notes_on_the_results": {"notes": ["The limits are from vacancies of Cu, Hg, In and S; interstitial Cu, Hg, In and S; the antisites S on Cu, S on Hg, S on In, Cu on S, Hg on S, Hg on Cu, In on S, In on Cu, In on Hg, Cu on Hg, Cu on In and Hg on In. Net charges are in brackets, with any spin. With its electrons paired, each is taken at its usual charges, or, if it has none, at growing charges of both signs, up to one that is too great for it, and beyond 4 only as far as its ions' full charges lead. Unpaired electrons are tried where one of those states has a level for them. A listed state needn't be the defect's stable one anywhere in the gap, and at a high charge may include carriers that the host traps beside it. The supercell has 48 atoms, and its images lie 9.7 Å apart. There, at one mean-value k-point, away from Γ, VASP relaxed 130 defect structures with PBEsol, and then, with r²SCAN, each defect's best at each charge that it held. A relaxation stops, often at its first step in the second functional, once it is predicted to gain under 4 meV more in the first or 8 meV in the second, and that gain is counted. One that runs out of steps may have up to 50 meV left. The size correction (after Kumagai and Oba) uses a static permittivity of 15.2 to 17.7 by axis, from our DFT code's perturbation theory with r²SCAN. That functional gives this crystal next to no gap, so the permittivity is a rough one, from a coarse k-mesh that avoids the points of high symmetry.", "Aligned by the mean electrostatic potential, HSE06's valence-band top lies 0.53 eV below r²SCAN's, and its conduction-band bottom 0.18 eV above r²SCAN's, whose gap is 0.01 eV with the supercell's settings. Since its bands meet or nearly do, r²SCAN's edges needn't be the same states as HSE06's, so whatever rests on them is rough. Spin–orbit coupling is left out, and may narrow that gap by up to a few tenths of an eV. The chemical potentials are bounded by the crystal's competing phases, calculated in our DFT code with r²SCAN at 0 K. Any lower form of its own formula is ignored. These energies put the crystal 15 meV per atom above its competing phases of other formulas, which is within the functional's error, so it is taken as level with them, which narrows the chemical potentials' range or fixes them.", "p-type limit: 0.46 eV, counted from the valence-band top into the gap. With the Fermi level there, In on Hg (+) costs nothing. This is with chemical potentials, counted from the elements at 0 K, of −0.45 eV for Cu, −0.29 eV for Hg, −1.72 eV for In and −0.19 eV for S, in equilibrium with solid HgS from the Materials Project, solid CuInS₂ from the Materials Project, solid Cu₂InS₃ from Alexandria and solid HgIn₂S₄ from the Materials Project. The limit depends on how stable solid Cu₂InS₃ really is, for which only a predicted structure was used.", "In that growth, with the Fermi level at the valence-band top, the formation energies, in the order in which the donors would pin it, are −0.46 eV for In on Hg (+), −0.30 eV for Hg on Cu (+), −0.57 eV for In on Cu (2+), 0.52 eV for interstitial Hg (2+), 0.58 eV for Hg on S (2+), 1.06 eV for interstitial In (3+), 0.88 eV for the S vacancy (2+), 0.47 eV for interstitial Cu (+), 2.28 eV for In on S (3+), 1.75 eV for interstitial In (2+, spin 1/2), 2.64 eV for In on S (2+, spin 1/2), 1.39 eV for S on Hg (+, spin 1/2), 1.55 eV for Hg on S (+, spin 1/2), 1.73 eV for S on In (+), 1.84 eV for S on Cu (+), 1.87 eV for Cu on S (+), 2.35 eV for interstitial In (+) and 2.93 eV for In on S (+). In on Hg (+) has 4 S at 2.51 Å, where Hg had 4 S at 2.57 Å.", "n-type limit: −0.23 eV, counted from the conduction-band bottom into the gap, and so inside the band. Only with the Fermi level there would Cu on Hg (−) cost nothing. By HSE06's edges that is too near the edge to tell whether n-type doping is hindered. This is with chemical potentials, counted from the elements at 0 K, of −0.31 eV for Cu, 0.00 eV for Hg, −1.29 eV for In and −0.48 eV for S, in equilibrium with elemental Hg, solid HgS from the Materials Project, solid CuInS₂ from the Materials Project and solid HgIn₂S₄ from the Materials Project.", "In that growth, with the Fermi level at the conduction-band bottom, the formation energies, in the order in which the acceptors would pin it, are 0.23 eV for Cu on Hg (−), 0.35 eV for Hg on In (−), 0.87 eV for Cu on In (2−), 0.52 eV for the Cu vacancy (−), 1.13 eV for the Hg vacancy (2−), 0.65 eV for Cu on In (−, spin 1/2), 2.25 eV for the In vacancy (3−), 2.08 eV for the S vacancy (2−), 2.60 eV for the In vacancy (2−, spin 1/2), 2.88 eV for Hg on S (2−), 5.97 eV for Hg on S (4−), 4.57 eV for Cu on S (3−), 3.37 eV for interstitial S (2−), 1.70 eV for the S vacancy (−, spin 1/2), 3.75 eV for Cu on S (2−, spin 1/2), 5.86 eV for In on S (3−), 4.80 eV for In on S (2−, spin 1/2), 2.66 eV for Cu on S (−), 2.67 eV for Hg on S (−, spin 1/2), 2.99 eV for interstitial S (−, spin 1/2) and 3.25 eV for In on S (−). Where a defect costs more at a greater charge, by these energies it never takes that charge with the Fermi level in the gap. For a lower form of Hg on S (4−) and a lower form of In on S (3−) there is only a rough estimate from PBEsol, by which each would pin the Fermi level later. Cu on Hg (−) has 4 S at 2.30 to 2.36 Å, where Hg had 4 S at 2.57 Å.", "S on Cu (3+), S on Cu (2+), S on Hg (4+), S on Hg (2+), S on Hg (3+), S on In (3+), S on In (2+), Cu on S (3+), Cu on S (2+), Hg on S (4+), Hg on S (3+), In on S (5+), In on S (4+) and the Hg vacancy (−) are left out, since each doesn't hold that charge here, and takes electrons from the valence band or from distant atoms. Hg on S (3−) and In on Hg (−) are left out, since each doesn't hold that charge here, and gives electrons to the conduction band or to distant atoms. Whether a defect holds a charge was tested only in PBEsol or r²SCAN, so a state that is left out might be held with the Fermi level between r²SCAN's band edge and HSE06's. Both limits lie beyond r²SCAN's own band edges, so such a state could pin the Fermi level sooner. A hole or an electron in a wide orbital that is made of a band's own states is taken to move with that band's edge from r²SCAN to HSE06. The formation energies above include that change, which is 0.53 eV for the In vacancy (2−, spin 1/2), 0.18 eV for Cu on S (2−, spin 1/2), 0.18 eV for Hg on S (−, spin 1/2), 0.36 eV for In on S (3−) and 0.18 eV for In on S (2−, spin 1/2)."]}, "run_times": {"this_property": ["Our DFT code, r²SCAN single point (16 atoms, 36 k-points): 11 s on 4 vCPUs (AMD EPYC 9R45).", "Our DFT code, HSE06 single point, 2 runs (16 atoms, 54 k-points): 1.8 to 2.6 min each on 16 vCPUs (AMD EPYC).", "Our DFT code, HSE06 single point with band energies (16 atoms, 54 k-points, bands at 4 k-points): 7.6 min on 16 vCPUs (AMD EPYC).", "Our DFT code, r²SCAN single point with band energies (16 atoms, 54 k-points, bands at 4 k-points): 28 s on 4 vCPUs (Intel Xeon 6975P-C).", "Our DFT code, r²SCAN DFPT permittivity and Born charges with their ground state (16 atoms, 36 k-points): 22 min on 4 vCPUs (AMD EPYC 9R45).", "Our DFT code, r²SCAN DFPT Γ-point phonons with their ground state (16 atoms, 36 k-points): 38 min on 16 vCPUs (AMD EPYC).", "pydefect, finite-size charge corrections, 169 runs: 1 to 3 s each on 4 vCPUs (AMD EPYC), summing to 5.9 min.", "Its runs, timed or not, include those on the perfect crystal, and any on an element, but not those behind its hull of competing phases."]}}